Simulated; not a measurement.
{"material": "amorphous Sn₃₇Zn₃₂Al₃₁ oxide", "family": "amorphous oxide semiconductors", "design": {"base": "Zn", "second": "Al", "second_percent": 31, "third": "Sn", "third_percent": 37, "fourth": null, "fourth_percent": 0}, "nominal_atomic_percent": {"Al": 12.28, "O": 60.4, "Sn": 14.65, "Zn": 12.67}, "method": "One cell of this glass, which learned potentials quenched from the melt and DFT then relaxed. One cell's values scatter about the glass's. Springs kept the hot anions from pairing. So fast a quench leaves more disorder than a real glass has, and the composition may really crystallise or unmix. VASP then calculated the cells in r²SCAN+rVV10 at one k-point, without spin. A cell counts as relaxed if no force is over 0.15 eV/Å. A learned potential proposes how the ions follow a strain or a field, and directions in which it slides are pinned. That can leave one cell's modulus a fifth too high. The moduli are Voigt's averages, an upper bound. Neighbours are counted within 1.32 times the cation's usual distance to its three nearest anions, and their means are over the cations. The mean bond length averages each kind of bond's median. The formation energy is from the elements' crystals and molecules, whose runs had their own cutoff and k-meshes, with no correction. The electrons' responses are plain r²SCAN's. The spectrum is of independent electrons on a finer mesh, with the empty bands raised by HSE06's shift. Tauc's line is fitted where α is 30,000 to 200,000 per cm, and no gap is given where it ends well below the cells' lowest transitions. The index is at 633 nm, from ε∞ in a finite field, with that spectrum's dispersion.", "check_against_measurements": {"summary": "Against measurements on dense films and bulk glasses of oxides and oxynitrides, this method's mean error, and its root-mean-square error in a change, were: density 1% low and 5% (45 cases); Young's modulus 18% low and 21% (29 cases); index 1% high and 3% (34 cases); dielectric constant κ 3% low and 37% (76 cases); Tauc gap 13% low and 23% (31 cases, and 1 with no value). Over amorphous materials of all sorts, they were 1% high and 2% for 50 bond lengths, and 1% high and 13% for 53 coordination numbers. No formation energy or thermal conductivity was compared.", "properties": {"density": {"bar": "met", "least_change_taken_as_resolved": "12%"}, "Young's modulus": {"bar": "missed, with an error in a change of 21% (23% among films), against a bar of 11% and 64% for predicting no change", "least_change_taken_as_resolved": "26%"}, "refractive index": {"bar": "missed, with an error in a change of 4.1% among films, against a bar of 3.5% and 19% for predicting no change", "least_change_taken_as_resolved": "7%"}, "dielectric constant κ": {"bar": "missed, with an error in a change of 37% (45% among films), against a bar of 15% and 90% for predicting no change", "least_change_taken_as_resolved": "57%"}, "mean bond length": {"bar": "missed, with an error in a change of 2.7% among films, against a bar of 2% and 22% for predicting no change", "least_change_taken_as_resolved": "4%"}, "mean coordination number": {"bar": "missed, with an error in a change of 13% (15% among films), against a bar of 10% and 69% for predicting no change", "least_change_taken_as_resolved": "17%"}}}, "atoms_in_the_cell": {"Al": 12, "O": 61, "Sn": 15, "Zn": 13}, "density_g_per_cm3": 5.472, "youngs_modulus_gpa": 140.716, "mean_coordination": 5.175, "mean_bond_length_angstrom": 1.989, "formation_energy_ev_per_atom": -2.146, "static_dielectric_constant": 12.124, "refractive_index": 1.934, "tauc_gap_ev": 3.008, "bulk_modulus_gpa": 127.288, "shear_modulus_gpa": 53.473, "electronic_dielectric_constant": 3.612, "hse06_gap_between_levels_at_gamma_ev": 2.92, "failures": [], "structure_from_the_learned_potential": {"cubic_cell_side_angstrom": 10.617, "positions_angstrom": {"Al": [[6.198, 4.805, 4.554], [5.234, 9.746, 7.047], [1.148, 6.607, 9.246], [8.81, 2.535, 10.517], [4.221, 1.993, 0.903], [9.038, 6.637, 4.007], [8.295, 10.096, 1.277], [0.047, 9.089, 3.163], [9.728, 8.458, 6.008], [8.69, 5.268, 9.022], [1.848, 0.564, 2.297], [6.155, 1.999, 5.313]], "O": [[3.637, 3.524, 1.895], [1.269, 5.894, 7.536], [6.388, 8.871, 5.516], [8.276, 1.216, 0.987], [6.382, 6.373, 0.977], [6.271, 4.01, 2.451], [2.97, 2.499, 10.303], [4.52, 8.057, 0.063], [10.079, 9.937, 9.08], [1.884, 4.09, 4.042], [1.698, 0.327, 7.097], [4.974, 0.767, 6.045], [1.08, 2.178, 2.115], [6.216, 1.268, 3.635], [5.86, 6.202, 5.786], [4.846, 0.346, 0.322], [5.833, 2.574, 0.365], [9.07, 6.676, 2.135], [9.434, 4.367, 7.682], [4.88, 3.366, 4.889], [7.658, 9.017, 0.047], [10.013, 1.774, 7.203], [7.628, 1.024, 5.885], [2.147, 10.071, 0.95], [7.152, 9.653, 2.568], [2.223, 3.082, 7.644], [3.962, 5.929, 7.954], [7.202, 6.161, 8.573], [1.188, 7.635, 0.134], [8.885, 6.767, 5.921], [0.968, 10.515, 3.704], [9.957, 9.655, 1.664], [9.758, 10.231, 5.957], [7.975, 1.867, 9.046], [4.796, 2.62, 8.197], [0.798, 8.204, 6.332], [10.546, 2.738, 10.14], [6.63, 10.536, 8.109], [2.228, 8.089, 8.647], [7.645, 5.635, 3.819], [1.839, 4.98, 9.853], [9.875, 6.561, 9.413], [2.46, 1.708, 5.178], [0.674, 4.889, 1.818], [4.494, 8.672, 2.887], [8.909, 3.449, 2.224], [9.441, 8.392, 4.197], [10.497, 5.542, 4.327], [8.307, 4.322, 10.478], [5.028, 5.866, 3.549], [5.672, 8.172, 8.011], [3.55, 1.141, 2.534], [3.041, 6.222, 1.854], [4.103, 10.554, 8.316], [8.523, 8.695, 7.435], [3.917, 8.684, 6.138], [7.13, 3.535, 5.473], [2.953, 6.615, 4.971], [4.687, 5.004, 10.235], [1.171, 7.794, 2.838], [10.109, 2.442, 4.762]], "Sn": [[2.607, 7.264, 6.841], [0.574, 0.939, 5.552], [1.83, 6.018, 3.455], [7.839, 5.133, 1.783], [3.382, 2.807, 3.808], [7.102, 7.326, 6.834], [4.807, 7.612, 4.597], [3.373, 1.44, 7.099], [3.479, 4.122, 8.83], [10.572, 3.602, 3.287], [8.588, 0.328, 7.626], [5.965, 1.322, 9.382], [1.469, 3.498, 0.565], [5.292, 6.733, 9.347], [4.77, 5.221, 1.66]], "Zn": [[3.683, 9.692, 9.969], [2.852, 8.12, 1.427], [10.398, 5.562, 6.432], [6.205, 8.326, 1.27], [7.032, 2.214, 2.145], [8.748, 2.989, 6.216], [10.599, 6.734, 1.158], [0.349, 3.082, 8.243], [7.395, 10.255, 4.468], [0.491, 9.533, 0.074], [8.847, 8.302, 9.388], [0.979, 9.434, 7.94], [5.187, 10.47, 2.738]]}}, "structure_relaxed_by_dft": {"cubic_cell_side_angstrom": 10.605, "positions_angstrom": {"Al": [[6.18, 4.804, 4.562], [5.232, 9.736, 7.041], [1.158, 6.596, 9.243], [8.802, 2.524, 10.478], [4.206, 1.983, 0.899], [9.02, 6.622, 4.006], [8.285, 10.082, 1.265], [0.045, 9.078, 3.163], [9.715, 8.443, 5.999], [8.68, 5.253, 9.013], [1.84, 0.562, 2.296], [6.15, 2.0, 5.302]], "O": [[3.614, 3.522, 1.876], [1.286, 5.877, 7.54], [6.376, 8.859, 5.514], [8.267, 1.214, 0.964], [6.373, 6.369, 0.953], [6.246, 4.006, 2.44], [2.963, 2.476, 10.277], [4.498, 8.041, 0.063], [10.057, 9.936, 9.073], [1.889, 4.084, 4.022], [1.72, 0.313, 7.092], [4.975, 0.772, 6.05], [1.068, 2.171, 2.117], [6.178, 1.28, 3.619], [5.84, 6.196, 5.783], [4.86, 0.317, 0.38], [5.813, 2.568, 0.351], [9.061, 6.656, 2.136], [9.429, 4.361, 7.669], [4.871, 3.375, 4.895], [7.643, 8.988, 0.051], [10.015, 1.761, 7.205], [7.619, 1.02, 5.867], [2.146, 10.073, 0.937], [7.15, 9.648, 2.564], [2.229, 3.085, 7.631], [3.967, 5.931, 7.946], [7.194, 6.146, 8.569], [1.183, 7.636, 0.133], [8.866, 6.755, 5.915], [0.971, 10.498, 3.707], [9.944, 9.648, 1.666], [9.756, 10.213, 5.949], [7.962, 1.873, 9.013], [4.809, 2.636, 8.176], [0.797, 8.18, 6.335], [10.542, 2.736, 10.132], [6.629, 10.514, 8.103], [2.242, 8.081, 8.643], [7.614, 5.641, 3.813], [1.859, 4.978, 9.853], [9.869, 6.54, 9.409], [2.463, 1.719, 5.178], [0.66, 4.877, 1.808], [4.504, 8.662, 2.868], [8.876, 3.441, 2.259], [9.427, 8.375, 4.193], [10.486, 5.538, 4.326], [8.303, 4.304, 10.467], [5.011, 5.863, 3.546], [5.66, 8.164, 8.008], [3.532, 1.148, 2.521], [3.029, 6.205, 1.847], [4.12, 10.57, 8.337], [8.514, 8.681, 7.425], [3.908, 8.689, 6.133], [7.123, 3.538, 5.467], [2.944, 6.617, 4.963], [4.685, 4.988, 10.22], [1.177, 7.791, 2.836], [10.113, 2.449, 4.775]], "Sn": [[2.613, 7.258, 6.835], [0.585, 0.939, 5.559], [1.828, 6.012, 3.446], [7.82, 5.125, 1.779], [3.388, 2.803, 3.801], [7.087, 7.314, 6.829], [4.793, 7.614, 4.586], [3.377, 1.447, 7.093], [3.486, 4.123, 8.81], [10.559, 3.596, 3.287], [8.577, 0.323, 7.607], [5.956, 1.315, 9.367], [1.482, 3.491, 0.57], [5.297, 6.723, 9.35], [4.758, 5.216, 1.654]], "Zn": [[3.659, 9.679, 9.966], [2.837, 8.105, 1.417], [10.398, 5.569, 6.426], [6.175, 8.317, 1.29], [7.042, 2.214, 2.154], [8.739, 2.992, 6.223], [10.576, 6.707, 1.132], [0.361, 3.078, 8.233], [7.367, 10.246, 4.448], [0.485, 9.531, 0.069], [8.835, 8.279, 9.379], [0.978, 9.422, 7.948], [5.184, 10.474, 2.639]]}}, "run_times": ["melt and quench on the learned potential PET-MAD-S 1.6 (with VASP's single points, to correct its pressure), 6 runs (96 to 101 atoms): 3,103 to 5,997 s each on 16 vCPUs (AMD EPYC, Intel Xeon).", "r²SCAN+rVV10 relaxation in VASP, 6 runs (96 to 101 atoms): 564 to 13,617 s each on 16 vCPUs (AMD EPYC, Intel Xeon).", "r²SCAN response to a field in VASP, 4 runs (96 to 101 atoms): 2,035 to 2,401 s each on 16 vCPUs (AMD EPYC).", "r²SCAN+rVV10 force constants in VASP, 4 runs (96 to 101 atoms): 1,401 to 1,539 s each on 16 vCPUs (AMD EPYC, Intel Xeon).", "r²SCAN+rVV10 elastic constants in VASP, 6 runs (96 to 101 atoms): 1,741 to 4,550 s each on 16 vCPUs (AMD EPYC, Intel Xeon).", "HSE06 levels in VASP, 4 runs (96 to 101 atoms): 207 to 283 s each on 16 vCPUs (AMD EPYC, Intel Xeon).", "r²SCAN optical spectrum in VASP, 4 runs (96 to 101 atoms): 1,297 to 1,765 s each on 16 vCPUs (AMD EPYC, Intel Xeon)."]}